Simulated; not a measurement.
{"formula": "Tl2CuCdCl5", "space_group": "Cmc2_1", "property": "orbital make-up of the electronic states", "method": {"name": "r²SCAN+rVV10, with Löwdin's projections of the states", "program": "our DFT code", "known_error": "In our tests on 61 crystals, our DFT code and VASP agreed within 0.05 eV on a centre and 1 point on a share nine times in ten, but another choice of orbitals often changes a share by 10 to 60% of itself, and typically moves a centre by 0.1 eV, or by 0.3 for an early metal's d and 0.7 for a metal's p."}, "notes": ["Our DFT code projects the states on free atoms' orbitals, made orthogonal by Löwdin's method, and our own script averages over energy, so counts and shares are approximate.", "A shell's centre is the mean energy of the middle 80% of its filled states, over all its element's atoms, and its marks are the means around their 10% and 90% points. Its count includes its share of the bonds, so a formally empty shell has one too.", "In our tests against measurement (in arXiv:1505.05245 and arXiv:2007.11150), r²SCAN put the d states of Zn and Cd 1.6 to 3.2 eV too high.", "Energies are from the valence-band top, and states are counted down to −12 eV, or −17 for Tl 6s, Tl 6p, Cd 4d and Cl 3p. A shell may have gaps between its marks, so its centre is a mean and needn't be a level. Weight in a distant band can pull a mark far out, and the centre too.", "The shares of the highest filled and the lowest empty state are means over any states that are degenerate with them. Those within 0.3 eV can differ, since a flatter band nearby can outweigh that state.", "The rest of the states lies in shells that aren't named, such as most elements' outer s, or in no orbital, as between the atoms. At the lowest empty state it is so large that the named shells are a poor description. Most metals' empty p shells aren't projected on, so their neighbours' counts and shares take in part of that weight.", "These states are calculated without spin–orbit coupling, which would split Tl 6p.", "The remaining notes are on the crystal's structure and ground state.", "r²SCAN binds monovalent Cu in halides too weakly against divalent Cu and the metal, by 0.3 to 0.5 eV for each Cu atom in our tests against measurement. So it makes the real CuCl, CuBr and CuI unstable, and halides with less Cu too stable.", "r²SCAN+rVV10 puts Cu's and Ag's filled d levels too high, so such a compound's gap is typically 1 to 2 eV too narrow, and can close.", "With spin–orbit coupling a gap in r²SCAN+rVV10 is usually too narrow, so it needn't be nearer the real one than the gap without."], "structure": {"cell": {"a": 3.944, "b": 17.76, "c": 13.097}, "sites": [["Tl", "4a", 0, 0.1155, 0], ["Tl", "4a", 0, 0.1304, 0.3656], ["Cu", "4a", 0, 0.4612, 0.2597], ["Cd", "4a", 0, 0.1984, 0.6724], ["Cl", "4a", 0, 0.0469, 0.6701], ["Cl", "4a", 0, 0.2989, 0.0388], ["Cl", "4a", 0, 0.3128, 0.3099], ["Cl", "4a", 0, 0.344, 0.6805], ["Cl", "4a", 0, 0.5046, 0.4193]], "relaxed_in": "r²SCAN+rVV10", "starting_structure": "a calculated one from the Alexandria database"}, "values": {"filled_shells": {"Tl 6s": {"electrons_per_atom": 1.9, "centre_eV": -4.63, "lower_mark_eV": -6.5, "upper_mark_eV": -2.0}, "Tl 6p": {"electrons_per_atom": 0.8, "centre_eV": null, "lower_mark_eV": null, "upper_mark_eV": -2.8}, "Cu 3d": {"electrons_per_atom": 9.8, "centre_eV": -0.79, "lower_mark_eV": -2.6, "upper_mark_eV": -0.3}, "Cd 4d": {"electrons_per_atom": 10.0, "centre_eV": -9.05, "lower_mark_eV": -9.2, "upper_mark_eV": -8.6}, "Cl 3p": {"electrons_per_atom": 5.5, "centre_eV": -4.05, "lower_mark_eV": -5.8, "upper_mark_eV": -2.5}}, "shares_within_0.3_eV_of_the_valence_band_top_percent": {"Cu 3d": 78, "Cl 3p": 19, "the rest": 2}, "shares_within_0.3_eV_of_the_conduction_band_bottom_percent": {"Tl 6p": 50, "Cl 3p": 11, "Cu 3d": 1, "Tl 6s": 1, "the rest": 37}, "shares_of_the_highest_filled_state_percent": {"Cu 3d": 77, "Cl 3p": 22, "the rest": 1}, "shares_of_the_lowest_empty_state_percent": {"Tl 6p": 34, "Cl 3p": 13, "Cu 3d": 2, "the rest": 51}}, "ground_state": {"method": "r²SCAN+rVV10", "program": "our DFT code", "energy_above_hull_meV_per_atom": 24, "magnetic_order": "none"}, "notes_on_the_results": {"notes": ["Part of Tl 6p lies far down, among the s bands, which pull its lower mark down to −16.3 eV, and can pull its centre too, which comes out at −6.79 eV, so neither is given as a value."]}, "run_times": {"this_property": ["Our DFT code, r²SCAN+rVV10 single point with density of states (18 atoms, 147 k-points, 1,125-point k-mesh for the density of states): 2.5 min on 16 vCPUs (Intel Xeon)."]}}